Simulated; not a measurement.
{"formula": "SrRuRhB2", "space_group": "I-4m2", "property": "relaxed structure and formation energy", "method": {"name": "r²SCAN", "program": "dft", "known_error": "On alloys and other crystals with few anions or none in our tests, it missed measured formation enthalpies by 0.05 eV per atom and volumes by 1.5% on average. Its competing phases and elements may have used any of our builds. Put on one zero, their energies agreed within 0.13 meV per atom in nine of ten, but about one magnetic run in fifty ended in another state."}, "notes": ["A learned potential took the relaxation's first steps, and DFT finished it. No distortion of lower symmetry was looked for, except any that an order of spins or orbitals brings, so the crystal may be unstable against one.", "The hull is built from a list of measured and predicted phases of these elements, in the same method. Most of those were relaxed by a learned potential and then loosely by DFT, which in a few left the potential's cell as it was.", "In our tests the cohesive energies of 22 transition metals missed by 0.4 eV per atom on average, and a compound carries its elements' errors in proportion.", "The states at the Fermi level are averaged over about 0.1 eV.", "Our list of phases has no other structure of this formula, so none was compared."], "values": {"formation_energy_eV_per_atom": -0.522, "energy_above_hull_meV_per_atom": 4, "cohesive_energy_eV_per_atom": 5.7, "band_gap_eV": 0.0, "states_at_fermi_level_per_eV_per_atom": 0.33, "unenhanced_sommerfeld_coefficient_mJ_per_K2_per_mol_of_atoms": 0.79, "density_g_per_cm3": 6.3, "volume_Å3_per_atom": 16.52, "magnetic_order": "none", "dimensions_of_bonding": 3, "is_polar": false, "nearest_neighbours_Å": {"Rh–B": 2.09, "Ru–B": 2.09, "Sr–B": 3.26}, "neighbours": {"Sr": "10 B (2 at 3.26 and 8 at 3.43 Å), 4 Ru at 3.28 Å, 4 Rh at 3.28 Å and 4 Sr at 3.97 Å", "Ru": "4 B at 2.09 Å, 4 Rh at 2.81 Å and 4 Sr at 3.28 Å", "Rh": "4 B at 2.09 Å, 4 Ru at 2.81 Å and 4 Sr at 3.28 Å", "B": "2 Ru at 2.09 Å, 2 Rh at 2.09 Å and 5 Sr (1 at 3.26 and 4 at 3.43 Å)"}, "shortest_distances_of_other_pairs_Å": {"Ru–Ru": 3.97, "Rh–Rh": 3.97}, "lowest_mixture_of_other_formulas": [{"formula": "SrRh2B2", "space_group": "Fddd", "share_of_atoms": 0.5, "formation_energy_eV_per_atom": -0.646, "structure_is_from": "the Materials Project"}, {"formula": "SrRu2B2", "space_group": "I4/mmm", "share_of_atoms": 0.5, "formation_energy_eV_per_atom": -0.405, "structure_is_from": "Alexandria"}], "energy_above_that_mixture_meV_per_atom": 4}, "structure": {"cell": {"a": 3.974, "c": 10.457}, "sites": [["Sr", "2a", 0, 0, 0], ["Ru", "2c", 0, 0.5, 0.25], ["Rh", "2d", 0, 0.5, 0.75], ["B", "4e", 0, 0, 0.3119]], "relaxed_in": "r²SCAN", "before_relaxation": {"source": "a calculated one from the Alexandria database", "space_group": "I-4m2", "cell": {"a": 4.008, "c": 10.475}, "sites": [["Sr", "2a", 0, 0, 0], ["Ru", "2c", 0, 0.5, 0.25], ["Rh", "2d", 0, 0.5, 0.75], ["B", "4e", 0, 0, 0.3111]]}}, "notes_on_the_results": {"notes": ["The formation energy is relative to fcc Sr (ferromagnetic in r²SCAN, unlike the real metal; the moments lower that metal by about 8 meV per Sr atom), hcp Ru, fcc Rh and α-rhombohedral B.", "The relaxed crystal is itself among the listed phases, one from Alexandria.", "No lower state came from starting with parallel or opposed spins."]}, "run_times": {"relaxation_and_ground_state": ["The learned potential PET-MAD, first guess at the structure, which DFT may not use (5 atoms): 10 s on 4 vCPUs (AMD EPYC).", "r²SCAN single point, 10 runs: from 6 s (5 atoms, 400 k-points, light settings) to 24 s (10 atoms, 200 k-points, spin-polarised, light settings) on 4 vCPUs (AMD EPYC), summing to 1.8 min.", "r²SCAN single point (10 atoms, 288 k-points, spin-polarised, light settings): 14 s on 16 vCPUs (AMD EPYC).", "r²SCAN relaxation (5 atoms, 512 k-points, 6 steps): 15 s on 4 vCPUs (AMD EPYC).", "r²SCAN single point with band energies (5 atoms, 512 k-points, bands at 284 k-points): 21 s on 4 vCPUs (AMD EPYC).", "Together these used 14 vCPU-minutes."]}}